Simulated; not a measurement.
{"fragment": "dmap", "formula": "C5H12NO", "abbreviations": {"dmap": "1-dimethylamino-2-propoxide, C5H12NO"}, "face": "θ-CuAl₂(101)", "about": "Part of a network of reactions for the thermal atomic layer deposition of CuAl2 on itself. The slab was cut from the crystal at rev-vdW-DF2's lattice (a = 6.044, c = 4.870 Å), and is 6.3 Å thick, with its lowest 42% of atoms held and Al and Cu outermost. In rev-vdW-DF2 its surface energy is 20% above that of the lowest face that was tried, (001), at chemical potentials midway between those of the film's equilibria with its two neighbouring solids. In rev-vdW-DF2's tests of this slab with Cl, CO and an adatom, a finer k-mesh than the energies' moved an energy of adsorption by up to 0.03 eV (2.5%), a wider cell (where the site was the same) by 0.01 eV (1.1%), and more held layers by 0.11 eV (10.4%), where the percentages are of those energies' mean size. By rev-vdW-DF2's static energies this ending would take up more Al even at the film's Al-poor limit, so a lone fragment here binds to a face that would probably be partly covered. The film is taken to be this form of the crystal, though it may grow in another, or be amorphous.", "method": "Plane-wave PAW DFT. rev-vdW-DF2 made the structures and vibrations, from starts that learned potentials proposed, and r²SCAN+rVV10, optB88-vdW and RPBE are single points on those structures. optB88-vdW is close kin to rev-vdW-DF2, so their agreement shows little, and RPBE has no dispersion, so it binds large fragments too weakly. A star marks what is adsorbed. Each fragment is alone in its cell on a clean face, where a film that grows is crowded and rough. Energies are electronic, with no zero-point energy unless they say so. The slab is Al48Cu24, with its lowest 30 atoms held, in a cell of 1.41 nm² by 22.5 Å, with a dipole correction. Its k-mesh is 2×2 shifted for structures and 3×3 shifted for energies, which are extrapolated from a Gaussian smearing of 0.2 eV. Each energy had a search for lower electronic states. rev-vdW-DF2's also tested for a magnet, and the other methods have spin only where it found one. Free molecules and solids were relaxed in rev-vdW-DF2 too, in cells and meshes of their own, and each method has one cutoff for them and the slab. Atoms count as bonded within 1.22 times the sum of their covalent radii plus 0.1 Å, and hollows of different stacking aren't told apart. Wavenumbers are with the slab held still, so by the reduced mass the stretch of a bond to one of its atoms is too low, by up to about half where that atom is much the lighter.", "search": "The learned potential PET-MAD relaxed 112 starts, which were made by docking it at random sites. It then tried 96 changes to the lowest. Another learned potential relaxed 144 more starts. DFT relaxed 4 of the proposed structures.", "known_errors": ["Against 9 binding energies of H, O and small molecules on Ru, Rh and Ir, derived from measurements, the mean absolute error was 0.33 eV (29% of the mean size) in rev-vdW-DF2, 0.49 (43%) in r²SCAN+rVV10, 0.33 (29%) in optB88-vdW and 0.29 (25%) in RPBE. In rev-vdW-DF2, all of them were too strong. RPBE's error is mostly that of NH₃ and two alkanes, which it binds too weakly or not at all. In rev-vdW-DF2, 7 differences between them of over 0.2 eV (0.61 on average) were 25% off, and 100% had the right sign. So rev-vdW-DF2 missed our pass mark (0.2 eV and 25%, with differences under 50% off and 85% right in sign). Trends between faces are barely tested. No measured case had a halogen, a precursor or a large ligand, or was on Mo or a compound.", "A random 75 early fragments were searched again, about three times as hard and from another seed. In rev-vdW-DF2 that found a state over 0.1 eV lower (3% of a mean formation energy) in 6 of them, by at most 0.8 eV. The larger ones among them had had about 50 to 65 starts on PET-MAD, where later ones have 112."], "first_starts_that_became_something_else_on_PET-MAD": {"CH3N(CH3)CH2C(CH3)O* + H*": 7, "CH3N(CH2)CH3* + CH3CHO*": 1}, "formation_energy_eV": {"reaction": "5 CH4(g) + H2O(g) + NH3(g) → dmap* + 6.5 H2(g)", "rev-vdW-DF2": 2.39, "r²SCAN+rVV10": 2.83, "optB88-vdW": 2.16, "RPBE": 4.86, "range": "2.70 eV, 88% of their mean size (0.67 eV without RPBE)", "signs": "agree"}, "in_rev-vdW-DF2": {"bonded": "O to 2 Al; N to 1 Al", "bonds_to_the_slab_Å": {"O7–Al(s)": [1.92, 1.95], "N11–Al(s)": [2.19]}, "own_bonds_Å": {"C1–C5": 1.52, "C5–O7": 1.45, "C5–C8": 1.52, "C8–N11": 1.48, "N11–C12": 1.48, "N11–C16": 1.48}, "bader_charge_e": -1.0, "bader_charges_e": {"C1": 0.02, "C5": 0.47, "O7": -1.41, "C8": 0.29, "N11": -1.1, "C12": 0.28, "C16": 0.28}, "work_function_eV": {"clean": 4.6, "with_it": 3.46}, "largest_move_of_a_slab_atom_Å": 0.46, "wavenumbers_cm-1": "55 69 88 148 149 159 201 218 243 260 278 308 352 413 458 478 492 586 816 834 911 920 989 1005 1045 1068 1078 1116 1160 1175 1225 1260 1299 1322 1358 1363 1389 1410 1420 1426 1428 1438 1441 1443 1447 2894 2904 2911 2916 2934 2965 2985 2989 3005 3011 3018 3019", "poses_and_their_eV_above_it_on_the_structures_mesh": [["O to 2 Al; N to 1 Al", 0.0], ["O to 2 Al; N to 1 Al", 0.07], ["O to 1 Al and 1 Cu; N to 1 Al", 0.11], ["O to 2 Al; N to 1 Al", 0.17]], "structure_Å": "C1 0.00 0.00 3.02; H2 0.04 -0.04 4.12; H3 -0.31 1.01 2.71; H4 1.01 -0.18 2.63; C5 -0.97 -1.04 2.50; H6 -0.62 -2.05 2.77; O7 -1.09 -1.00 1.06; C8 -2.38 -0.80 3.04; H9 -2.63 0.27 2.93; H10 -2.44 -1.06 4.12; N11 -3.38 -1.57 2.27; C12 -3.24 -3.03 2.51; H13 -3.34 -3.25 3.59; H14 -4.02 -3.56 1.95; H15 -2.26 -3.39 2.15; C16 -4.74 -1.15 2.69; H17 -4.87 -1.33 3.77; H18 -4.89 -0.09 2.46; H19 -5.49 -1.74 2.14; Al(s) 0.21 -1.42 -0.34; Al(s) -2.83 -0.99 0.23"}, "run_times": ["a search for a fragment's poses with the learned potential PET-MAD (91 atoms): 730 s on 16 vCPUs (AMD EPYC).", "relaxations with a learned potential, and not DFT (91 atoms): 28 s on one shared H100.", "rev-vdW-DF2 relaxation of a slab, 5 runs (72 to 91 atoms): 53 to 678 s each on 16 vCPUs (AMD EPYC, Intel Xeon).", "rev-vdW-DF2 single point on a slab, with a search for lower electronic states, 3 runs (72 to 91 atoms): 18 to 636 s each on 16 vCPUs (AMD EPYC, Intel Xeon).", "r²SCAN+rVV10 single point on a slab, with a search for lower electronic states, 2 runs (72 to 91 atoms): 152 to 308 s each on 16 vCPUs (Intel Xeon).", "optB88-vdW single point on a slab, with a search for lower electronic states, 2 runs (72 to 91 atoms): 28 to 143 s each on 16 vCPUs (AMD EPYC, Intel Xeon).", "RPBE single point on a slab, with a search for lower electronic states, 2 runs (72 to 91 atoms): 21 to 79 s each on 16 vCPUs (AMD EPYC, Intel Xeon).", "rev-vdW-DF2 force constants of an adsorbate by finite differences in the DFT code, 4 runs (91 atoms): 320 to 697 s each on 16 vCPUs (AMD EPYC, Intel Xeon)."]}